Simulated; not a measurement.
{"formula": "Sr2Bi2O2Se3", "space_group": "C2/m", "property": "point defect", "of": {"defect": "Sr vacancy"}, "method": {"name": "HSE06 supercell at one k-point, with the atoms held where r²SCAN left them after a search in PBEsol, and corrected for its size", "program": "VASP 6.6.1, with our DFT code for the band gap and the permittivities, and pydefect 0.10.1 for the correction", "known_error": "This sort of defect wasn't checked systematically, but donors' levels deeper than 0.1 eV were 0.3 eV from measured ones on average, and anion vacancies' 0.5 eV."}, "notes": ["Charges from +2 to −2 were calculated, in a supercell of 54 atoms whose images lie 10.2 Å apart. There, at one mean-value k-point, away from Γ, VASP relaxed 30 defect structures with PBEsol, and then, with r²SCAN, the best at each charge that the defect held. A relaxation stops, often at its first step in the second functional, once it is predicted to gain under 4 meV more in the first or 8 meV in the second, and that gain is counted. One that runs out of steps may have up to 50 meV left. The size correction (after Kumagai and Oba) uses a static permittivity of 12 to 83 by axis.", "Only the nearest neighbours are listed, so longer bonds may be left out.", "The remaining notes are on the crystal's structure and ground state.", "Without spin–orbit coupling, the gap in r²SCAN of a compound of Pb, Bi or Po can be far wider than the real one, as it is in PbTe and Bi₂Te₃.", "With spin–orbit coupling a gap in r²SCAN is usually too narrow, so it needn't be nearer the real one than the gap without."], "caution": "Some of these results are doubtful; see the notes after them.", "values": {"host_band_gap_eV": 1.69, "stable_charges": [2, 0, -2], "further_charges_may_be_stable": true, "transition_levels": [{"charges": "+2/0", "above_valence_band_eV": null, "below_conduction_band_eV": null}, {"charges": "0/-2", "above_valence_band_eV": null, "below_conduction_band_eV": null}]}, "structure": {"cell": {"a": 13.566, "b": 4.101, "c": 9.581, "beta": 123.17}, "sites": [["Sr", "4i", 0.1069, 0, 0.3977], ["Bi", "4i", 0.3086, 0, 0.8624], ["O", "4i", 0.3126, 0, 0.6479], ["Se", "2a", 0, 0, 0], ["Se", "4i", 0.3714, 0, 0.2858]], "relaxed_in": "r²SCAN", "starting_structure": "a measured one from the Crystallography Open Database"}, "ground_state": {"method": "r²SCAN", "program": "our DFT code", "energy_above_hull_meV_per_atom": 0, "magnetic_order": "none"}, "notes_on_the_results": {"notes": ["VASP then ran HSE06 on three of the defect's structures and on the perfect cell, with the atoms held. Those are the states that were stable in r²SCAN or might become so, and the hybrid hasn't tested any other charge. The valence-band top is the perfect cell's highest level, moved by r²SCAN's step from its k-point to the true top, and the gap of 1.7 eV is HSE06's by our DFT code. These values leave out spin–orbit coupling, which narrows the ground state's gap by 0.45 eV.", "A hybrid can put a charge's structures and spins in another order than r²SCAN does, and tends to favour bonds between anions. So any other one that r²SCAN had relaxed was to be repeated too, if by r²SCAN's differences of energy it would come within 0.2 eV of being stable in HSE06, within 0.5 eV at a charge that HSE06 hadn't yet run, or within 0.8 eV where it has more such bonds than r²SCAN's choice. None came so near.", "As the Fermi level rises through the gap, the defect's charge goes from +2 to 0, then −2.", "At a charge of −2, its 3 nearest O (at first 2.48 Å away) move about 0.25 Å outwards. At a charge of 0, its 3 nearest O (at first 2.48 Å away) move by 0.1 to 0.3 Å outwards, and two Se have formed a bond of 2.46 Å. At a charge of +2, one Se atom nearby moves 2.5 Å, into the empty site, and then has 2 O at 1.82 Å.", "At a charge of +2 at least one starting structure didn't settle, or rearranged the whole cell, and is left out. At a charge of 0 or above, the vacancy's holes can bond the anions around it in many ways. So further starting structures brought those anions together, or moved one towards the empty site. The most promising new structures, if any, were also relaxed in r²SCAN, and count where it finds them clearly lower. A still lower one isn't ruled out. That near the valence-band top, and at so high a charge, (+2/0) may not lie in the gap at all, given the error of the correction for the cell's size.", "Separate calculations, on this crystal or similar ones, suggest that, at a charge of +2, +1, 0, −1 or −2, the vacancy may have a lower structure than this search found. So the values that this is estimated to change most aren't given, and others may be off by some tenths of an eV. The other values and notes are for the structures that were found, which may persist behind a barrier that wasn't calculated.", "The remaining notes are on the crystal's structure and ground state.", "The crystal's relaxation began in space group P2_1/c with 18 atoms in the primitive cell, and ended within 0.03 Å of the higher symmetry of space group C2/m."]}, "run_times": {"this_property": ["Our DFT code, r²SCAN single point (9 atoms, 48 k-points): 8 s on 4 vCPUs (AMD EPYC).", "Our DFT code, HSE06 single point with band energies (9 atoms, 81 k-points, bands at 5 k-points): 2.6 min on 16 vCPUs (AMD EPYC).", "Our DFT code, r²SCAN single point with band energies (9 atoms, 108 k-points, bands at 4 k-points): 24 s on 4 vCPUs (AMD EPYC).", "Our DFT code, r²SCAN DFPT Γ-point phonons, permittivity and Born charges with their ground state (9 atoms, 81 k-points, 375-point k-mesh for the density and further k-points of its own for the field's response): 1.9 min on 16 vCPUs (AMD EPYC).", "pydefect, finite-size charge corrections, 28 runs: 2 to 9 s each on 4 vCPUs (AMD EPYC), summing to 1.7 min.", "Its runs, timed or not, include those on the perfect crystal, and the semilocal search for the defect's structures."]}}